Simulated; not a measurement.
{"series": "Knocking Al off bare Al(100), from atom 64", "what_changes": "the kick's angle from the normal, at one azimuth", "about": "These values are gathered from the members' own records, and the series may have further members that aren't given here. A pair of members is compared in the methods that have both. The methods disagree on it if two put it in opposite orders, each by more than any stated margin, and it's otherwise too close to tell if one is within that margin. Signs are counted likewise. A percentage is null where the mean size is within the margin. Agreement between methods doesn't show that they're right.", "quantities": [{"quantity": "the least kick that takes it off, in eV", "methods_and_checks": ["Molecular dynamics in r²SCAN in VASP, on few k-points, with each threshold found to within 3%. Where surfaces are compared, each has one site, chosen for its few bonds to the host, and beside a foreign atom if any is. It needn't be the easiest site. A group's atoms all get the same velocity, and the threshold for a recoil of just one of them could be quite different. A sample was searched again in other functionals. Three thresholds in r²SCAN were checked against electron-beam damage. A threshold's largest part is the energy to free an atom, which was checked by 24 elements' cohesive energies, without zero-point or spin–orbit terms. In r²SCAN those are a mean of 0.36 eV (6%) off, and the differences between elements 0.51 eV (25%), of which 94% have the right sign. The three thresholds meet the marks that were set beforehand, but those differences miss theirs, of 20%, so a comparison between elemental solids is rough."], "members": [{"member": "0°", "r²SCAN": 4.33}, {"member": "25°", "note": "After a weaker kick it comes back while moving fast sideways, and might then bounce off.", "r²SCAN": 5.63}, {"member": "50°", "note": "After a weaker kick it comes back while moving fast sideways, and might then bounce off.", "r²SCAN": 7.74}]}, {"quantity": "the frozen removal energy, in eV", "methods_and_checks": ["In VASP, on few k-points. The energy to take the kicked atoms far away with every atom frozen, theirs and the slab's, as single points on the r²SCAN structure. The slab and the free atoms are each neutral, and each the lowest that a few starting spins led to. The other methods start from r²SCAN's electronic states, and only rVV10 has long-range dispersion. Nothing relaxes, so it's more than a desorption energy. It can't be measured."], "members": [{"member": "0°", "r²SCAN": 4.2, "r²SCAN+rVV10": 4.36, "PBEsol": 4.42, "RPBE": 3.66}, {"member": "25°", "r²SCAN": 4.2, "r²SCAN+rVV10": 4.36, "PBEsol": 4.42, "RPBE": 3.66}, {"member": "50°", "r²SCAN": 4.2, "r²SCAN+rVV10": 4.36, "PBEsol": 4.42, "RPBE": 3.66}], "agreement": {"margin": 0.1, "all methods": {"on_each_member's_sign": {"agree": 3, "disagree": 0}, "on_each_pair's_order": {"agree": 0, "disagree": 0, "too_close_to_tell": 3}}, "r²SCAN+rVV10 against r²SCAN": {"on_each_member's_sign": {"agree": 3, "disagree": 0}, "on_each_pair's_order": {"agree": 0, "disagree": 0, "too_close_to_tell": 3}, "mean_difference": 0.16, "mean_absolute_difference_as_percent_of_the_mean_size": 3.8, "mean_absolute_difference_in_changes_between_members_as_percent_of_their_mean_size": null}, "PBEsol against r²SCAN": {"on_each_member's_sign": {"agree": 3, "disagree": 0}, "on_each_pair's_order": {"agree": 0, "disagree": 0, "too_close_to_tell": 3}, "mean_difference": 0.22, "mean_absolute_difference_as_percent_of_the_mean_size": 5.2, "mean_absolute_difference_in_changes_between_members_as_percent_of_their_mean_size": null}, "RPBE against r²SCAN": {"on_each_member's_sign": {"agree": 3, "disagree": 0}, "on_each_pair's_order": {"agree": 0, "disagree": 0, "too_close_to_tell": 3}, "mean_difference": -0.54, "mean_absolute_difference_as_percent_of_the_mean_size": 12.9, "mean_absolute_difference_in_changes_between_members_as_percent_of_their_mean_size": null}}}]}